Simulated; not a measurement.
{"formula": "HfZrAuN", "space_group": "Cmcm", "property": "plasma frequency and Fermi velocity", "method": {"name": "r²SCAN", "program": "The DFT code and BoltzTraP2 26.3.1", "known_error": "In our tests on 28 metals, its plasma frequencies missed the measured ones by 13% in the median and were mostly too high, most of all in the magnets Fe and FeSn, at 1.7 and 2.6 times the measured."}, "notes": ["BoltzTraP2 interpolated the bands from 5175 irreducible k-points. The sums over the Fermi surface are at 300 K, without spin–orbit coupling. The plasma frequency is Drude's, unscreened. All electrons are taken to have one mean free path λ, which isn't calculated. Correlations that make electrons heavier are left out."], "structure": {"cell": {"a": 3.247, "b": 17.19, "c": 4.515}, "sites": [["Hf", "4c", 0, 0.2115, 0.25], ["Zr", "4c", 0, 0.3927, 0.25], ["Au", "4c", 0, 0.0466, 0.25], ["N", "4c", 0, 0.7998, 0.25]], "relaxed_in": "r²SCAN", "starting_structure": "a calculated one from the Open Quantum Materials Database"}, "values": {"plasma_frequency_eV": 3.37, "rms_fermi_velocity_1e5_m_per_s": 5.0, "resistivity_times_mean_free_path_1e-16_ohm_m2": 23.0, "lowest_plasma_frequency_eV": 2.65, "highest_plasma_frequency_eV": 4.09, "resistivity_times_mean_free_path_along_best_axis_1e-16_ohm_m2": 16.7, "resistivity_times_mean_free_path_along_worst_axis_1e-16_ohm_m2": 41.1}, "ground_state": {"method": "r²SCAN", "program": "dft", "energy_above_hull_meV_per_atom": 0, "magnetic_order": "none"}, "notes_on_the_results": {"notes": ["The plasma frequency is 4.09 eV along a, 3.22 along c and 2.65 along b, with a root mean square of 3.37. On their own k-mesh, these sums have 0.27 states per eV and atom at the Fermi level.", "The resistivity times λ is 16.7 × 10⁻¹⁶ Ω m² along a, 21.6 along c and 41.1 along b, with a harmonic mean of 23.0."]}, "run_times": {"this_property": ["r²SCAN single point with band energies (8 atoms, 384 k-points, bands at 108 k-points): 21 s on 4 vCPUs (AMD EPYC).", "r²SCAN single point with band energies, 10 runs (8 atoms, 384 k-points): from 12 s (bands at 292 k-points) to 26 s (bands at 1,943 k-points) on 16 vCPUs (AMD EPYC), summing to 3.0 min.", "BoltzTraP2, band interpolation and Boltzmann transport, 4 runs (8 atoms, 4 bands): from 4 s (292 irreducible k-points) to 20 s (1,943 irreducible k-points) on 4 vCPUs, summing to 36 s.", "BoltzTraP2, band interpolation and Boltzmann transport (8 atoms, 4 bands, 5,175 irreducible k-points): 97 s on 32 vCPUs (AMD EPYC).", "Together these used 1.7 vCPU-hours."]}}